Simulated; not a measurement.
{"material": "amorphous Zr₀.₇Ti₀.₃O₁.₂₂N₀.₅₂ on monolayer WSe₂", "family": "amorphous insulators on monolayer channels", "design": {"channel": "WSe2", "host": "Zr", "guest": "Ti", "share": 0.3, "nitrogen": 0.3}, "what": "one periodic stack of amorphous Zr₀.₇Ti₀.₃O₁.₂₂N₀.₅₂ and monolayer WSe₂, with two interfaces", "formula": "Ti13W12Zr31H8N24O56Se24", "method": "A stack is periodic, with one perfect trigonal prismatic sheet of 12 formula units between the two faces of a film of the insulator. The film was melted and quenched alone by the learned potential PET-MAD, with every mass set to 25 u, and four hydrogens on each face, which extra anions balance (two H₂O in an oxide). Restraints kept it within 21 Å, the anions apart, and each hydrogen on an anion near its face. That potential, with D3's dispersion, laid the sheet on the film and set the stack's height. Then r²SCAN+rVV10 relaxed its atoms for up to about eight steps at Γ, and r²SCAN at one other k-point lined up the sheet and the film's middle by the potentials at their atoms. The insulator's edges are medians over 6 cells of the glass alone, which PET-MAD quenched and r²SCAN relaxed. They are from PBE0 with 1/ε∞ of exact exchange, in one snapshot of PET-MAD's zero-point and 300 K vibrations. The sheet is cut from the 2H crystal, as r²SCAN+rVV10 relaxes that. Its edges are the free sheet's in HSE06, each moved as spin–orbit coupling moves r²SCAN's. The code is our DFT code, but for the crystal, the spin–orbit shifts and the glass's ε∞, which are VASP's.", "check_against_measurements": {"summary": "This method failed its check, against 20 barriers for holes by photoemission on MoS₂ and WS₂ of one or more layers. A change of insulator was 1.31 eV off (root mean square), where 0.5 was allowed and predicting no change gives 1.28. The values were 1.0 eV off, and the worst, one each of TiO₂ and ZnO, 2.5 eV. Three changes of channel on silica were 0.95 eV off, against 0.57. Six conduction edges by internal photoemission were from 0.4 eV too low to 1.4 eV too high. These figures are from before hydrogen was tethered to the anions in the melt. The channel's gap, which the barrier for electrons subtracts, is unchecked, as are the density, the permittivity and the bonds.", "properties": {}}, "caveats": ["The barriers rest on the dipoles of the film's faces, which the potential and the assumed amount of hydrogen set, and the standard errors leave that out. The potential feels no long-range field, and nothing keeps a film unpolarised. So a stack's barriers are for the film's middle, between faces whose own can differ by 2 eV. An insulator that is grown on a sheet may meet it quite differently, and its screening of the sheet's gap isn't included.", "A stack has a gap if r²SCAN gives it over 0.3 eV at its one k-point. The others are averaged in, and the mean is unsound if they are the majority.", "By our own rule, a cell is partly crystallised if its cations' strongest Bragg peak is over half a perfect crystal's. Glassy ones have 0.15 to 0.4 of it, and some lie between.", "The hybrid's gaps of these glasses can miss those of real films by about 2 eV either way. Silica's is 9.9 eV against a measured 8.9 (Afanas'ev and Stesmans, 2000).", "The quick quench leaves defects in some films, such as molecules of water, or silicon with under four anions."], "this_stack": {"electron_barrier_ev": 0.633, "hole_barrier_ev": 1.315, "r2scan_gap_at_one_k_point_ev": 2.07}, "mean_of_all_stacks": {"electron_barrier_ev": 0.474, "hole_barrier_ev": 1.478, "percent_with_a_gap": 100.0}, "partly_crystallised": false, "strongest_bragg_peak_of_the_cations": 0.328, "closest_pair_across_without_hydrogen": {"atoms": "Se–O", "angstrom": 3.15}, "hydrogens_on_no_anion": 0, "oxygens_with_two_or_more_hydrogens": 0, "quench_ps": 14.4, "structure_from_learned_potential": {"lattice_angstrom": [[11.424, 0.0, 0.0], [-5.712, 9.894, 0.0], [0.0, 0.0, 23.374]], "sites_fractional": [["W", 0.1784, 0.6735, 0.0694], ["Se", 0.8455, 0.3412, 0.9991], ["Se", 0.8457, 0.3417, 0.1413], ["W", 0.347, 0.0078, 0.0702], ["Se", 0.0116, 0.6748, 0.9992], ["Se", 0.0128, 0.6739, 0.1414], ["W", 0.1795, 0.176, 0.0709], ["Se", 0.8465, 0.8419, 0.9994], ["Se", 0.845, 0.841, 0.1421], ["W", 0.3458, 0.5081, 0.0693], ["Se", 0.0125, 0.1749, 0.9999], ["Se", 0.0126, 0.1755, 0.1418], ["W", 0.5135, 0.8409, 0.0691], ["Se", 0.1784, 0.5071, 0.9984], ["Se", 0.18, 0.5086, 0.1406], ["W", 0.5126, 0.3423, 0.0697], ["Se", 0.1801, 0.0074, 0.0016], ["Se", 0.1793, 0.0083, 0.1414], ["W", 0.6799, 0.675, 0.0701], ["Se", 0.345, 0.3402, 0.9985], ["Se", 0.3469, 0.3433, 0.1406], ["W", 0.8457, 0.0075, 0.0707], ["Se", 0.5135, 0.6742, 0.9982], ["Se", 0.5122, 0.6741, 0.1405], ["W", 0.6791, 0.1748, 0.0703], ["Se", 0.346, 0.8413, 0.9984], ["Se", 0.3459, 0.8387, 0.1395], ["W", 0.8455, 0.5081, 0.07], ["Se", 0.5129, 0.1746, 0.9989], ["Se", 0.5119, 0.1755, 0.141], ["W", 0.011, 0.8402, 0.071], ["Se", 0.6795, 0.5085, 0.9987], ["Se", 0.6791, 0.5082, 0.141], ["W", 0.0126, 0.3421, 0.0704], ["Se", 0.6806, 0.0089, 0.9989], ["Se", 0.6778, 0.0071, 0.1411], ["N", 0.3602, 0.3212, 0.3641], ["O", 0.4722, 0.5791, 0.7871], ["O", 0.8214, 0.778, 0.607], ["O", 0.0379, 0.7969, 0.309], ["Zr", 0.6882, 0.5935, 0.5503], ["Zr", 0.5291, 0.4926, 0.3292], ["N", 0.6637, 0.5085, 0.8041], ["O", 0.5385, 0.2589, 0.5807], ["Zr", 0.4687, 0.4009, 0.7751], ["O", 0.3789, 0.5181, 0.2871], ["Zr", 0.0214, 0.3343, 0.4221], ["O", 0.5534, 0.5879, 0.6085], ["Ti", 0.108, 0.3211, 0.7245], ["Zr", 0.1057, 0.2635, 0.5651], ["Zr", 0.9658, 0.7957, 0.4562], ["O", 0.6817, 0.95, 0.3444], ["Zr", 0.3979, 0.718, 0.7562], ["N", 0.8203, 0.4482, 0.7166], ["Zr", 0.9042, 0.6952, 0.6689], ["N", 0.886, 0.3771, 0.3629], ["O", 0.5177, 0.3887, 0.6879], ["O", 0.9111, 0.4727, 0.8326], ["Zr", 0.7723, 0.4032, 0.4307], ["O", 0.5879, 0.2459, 0.78], ["Zr", 0.7055, 0.3195, 0.3017], ["Zr", 0.5571, 0.9988, 0.3017], ["N", 0.2883, 0.0263, 0.5581], ["O", 0.7994, 0.9798, 0.6768], ["O", 0.1828, 0.346, 0.4832], ["O", 0.032, 0.5882, 0.6399], ["Zr", 0.2383, 0.6388, 0.6283], ["O", 0.0944, 0.7535, 0.8602], ["N", 0.1755, 0.0102, 0.78], ["Zr", 0.3513, 0.6702, 0.3363], ["N", 0.8317, 0.3362, 0.6111], ["O", 0.5492, 0.3569, 0.2722], ["O", 0.8624, 0.8168, 0.3804], ["Zr", 0.2186, 0.822, 0.5236], ["N", 0.1873, 0.4283, 0.6197], ["O", 0.0925, 0.2024, 0.3734], ["O", 0.3394, 0.2809, 0.8339], ["Zr", 0.9345, 0.5115, 0.5539], ["N", 0.3819, 0.8698, 0.3622], ["O", 0.6817, 0.4654, 0.3675], ["Zr", 0.3749, 0.4392, 0.6439], ["N", 0.4199, 0.9323, 0.771], ["O", 0.4199, 0.6492, 0.5064], ["O", 0.2437, 0.7293, 0.7089], ["O", 0.0599, 0.3781, 0.2684], ["N", 0.2616, 0.042, 0.3599], ["O", 0.0439, 0.0543, 0.5882], ["O", 0.1508, 0.6199, 0.5443], ["O", 0.2877, 0.3517, 0.7202], ["O", 0.3483, 0.1707, 0.4608], ["Ti", 0.1964, 0.0501, 0.616], ["Ti", 0.5883, 0.0957, 0.7526], ["Zr", 0.801, 0.9584, 0.4073], ["N", 0.0658, 0.033, 0.8798], ["O", 0.9706, 0.9792, 0.4707], ["O", 0.6371, 0.2077, 0.4564], ["Zr", 0.2297, 0.9101, 0.7246], ["Zr", 0.3802, 0.4972, 0.4591], ["Ti", 0.7499, 0.4151, 0.7936], ["Zr", 0.425, 0.0492, 0.4168], ["Ti", 0.4032, 0.2463, 0.5353], ["O", 0.7718, 0.7466, 0.4974], ["O", 0.235, 0.2093, 0.2595], ["N", 0.8584, 0.1498, 0.4286], ["Ti", 0.1716, 0.1525, 0.8138], ["Zr", 0.3761, 0.173, 0.2915], ["N", 0.1802, 0.4897, 0.3689], ["O", 0.6036, 0.8155, 0.746], ["N", 0.3508, 0.981, 0.2618], ["N", 0.6097, 0.1303, 0.6729], ["N", 0.9137, 0.3718, 0.4869], ["O", 0.6216, 0.0692, 0.5559], ["O", 0.7791, 0.5354, 0.6119], ["O", 0.4789, 0.61, 0.3892], ["O", 0.8732, 0.9206, 0.7825], ["O", 0.4933, 0.4379, 0.5047], ["N", 0.9449, 0.234, 0.6844], ["Zr", 0.2004, 0.3362, 0.3051], ["Zr", 0.6583, 0.3434, 0.657], ["Zr", 0.6558, 0.7695, 0.6642], ["O", 0.6645, 0.8775, 0.5885], ["N", 0.5458, 0.1577, 0.3464], ["O", 0.4086, 0.642, 0.6739], ["O", 0.9257, 0.6318, 0.4045], ["Ti", 0.8675, 0.0649, 0.7495], ["Zr", 0.8579, 0.9362, 0.547], ["O", 0.7119, 0.6621, 0.2927], ["Zr", 0.9945, 0.8499, 0.8233], ["Ti", 0.8773, 0.685, 0.3377], ["N", 0.7554, 0.6973, 0.7138], ["N", 0.2902, 0.2602, 0.5893], ["Zr", 0.4608, 0.0432, 0.6056], ["Ti", 0.2305, 0.8627, 0.3201], ["O", 0.8859, 0.5308, 0.2795], ["Zr", 0.5196, 0.8489, 0.5284], ["N", 0.3716, 0.8343, 0.5925], ["O", 0.7378, 0.0972, 0.78], ["O", 0.8177, 0.7458, 0.8595], ["O", 0.1862, 0.6761, 0.2984], ["Ti", 0.2299, 0.1649, 0.4008], ["Zr", 0.0801, 0.6054, 0.794], ["Ti", 0.9414, 0.4106, 0.6761], ["O", 0.7738, 0.5009, 0.5038], ["O", 0.0266, 0.7387, 0.753], ["O", 0.6916, 0.9274, 0.4786], ["Zr", 0.6876, 0.7075, 0.7939], ["O", 0.0917, 0.8763, 0.6547], ["O", 0.6889, 0.1676, 0.2569], ["O", 0.4738, 0.7916, 0.2671], ["N", 0.8899, 0.1412, 0.5524], ["O", 0.3367, 0.0677, 0.6699], ["N", 0.044, 0.1964, 0.7828], ["O", 0.0915, 0.4715, 0.7366], ["O", 0.1679, 0.8719, 0.4488], ["Ti", 0.776, 0.1701, 0.4934], ["Zr", 0.7785, 0.1225, 0.6262], ["Ti", 0.0416, 0.4908, 0.3156], ["O", 0.2625, 0.6492, 0.8194], ["O", 0.0039, 0.731, 0.5335], ["O", 0.4108, 0.9115, 0.4804], ["H", 0.7161, 0.7471, 0.2868], ["H", 0.3247, 0.9469, 0.2208], ["H", 0.9091, 0.5751, 0.2424], ["H", 0.4841, 0.7508, 0.2325], ["H", 0.129, 0.039, 0.912], ["H", 0.0835, 0.7228, 0.8994], ["H", 0.402, 0.937, 0.8138], ["H", 0.9916, 0.0456, 0.8974]]}, "structure_after_r2scan": {"lattice_angstrom": [[11.424, 0.0, 0.0], [-5.712, 9.894, 0.0], [0.0, 0.0, 23.374]], "sites_fractional": [["W", 0.2047, 0.6789, 0.0684], ["Se", 0.8709, 0.3461, 0.9975], ["Se", 0.8707, 0.3467, 0.1411], ["W", 0.3722, 0.0129, 0.069], ["Se", 0.0368, 0.6795, 0.9982], ["Se", 0.0378, 0.6791, 0.1403], ["W", 0.2054, 0.1817, 0.0693], ["Se", 0.8713, 0.847, 0.9977], ["Se", 0.8705, 0.846, 0.1411], ["W", 0.3707, 0.5131, 0.0681], ["Se", 0.0377, 0.1817, 0.9987], ["Se", 0.0383, 0.1808, 0.1411], ["W", 0.5386, 0.8466, 0.0679], ["Se", 0.2034, 0.5125, 0.9968], ["Se", 0.2056, 0.514, 0.1406], ["W", 0.5378, 0.3475, 0.0683], ["Se", 0.2059, 0.0134, 0.9991], ["Se", 0.2043, 0.0141, 0.1403], ["W", 0.7055, 0.6798, 0.0686], ["Se", 0.3707, 0.3464, 0.9967], ["Se", 0.3725, 0.3487, 0.1401], ["W", 0.8712, 0.013, 0.0695], ["Se", 0.5387, 0.6796, 0.9967], ["Se", 0.5381, 0.6794, 0.1394], ["W", 0.7048, 0.1801, 0.0693], ["Se", 0.3712, 0.8463, 0.9968], ["Se", 0.3716, 0.8444, 0.139], ["W", 0.8697, 0.5118, 0.0688], ["Se", 0.5385, 0.18, 0.9974], ["Se", 0.5375, 0.181, 0.1402], ["W", 0.0368, 0.8465, 0.0695], ["Se", 0.7047, 0.5132, 0.9966], ["Se", 0.704, 0.5128, 0.1404], ["W", 0.0378, 0.3479, 0.0696], ["Se", 0.7059, 0.0143, 0.9974], ["Se", 0.7035, 0.0122, 0.1405], ["N", 0.3668, 0.317, 0.3609], ["O", 0.4602, 0.576, 0.7881], ["O", 0.8065, 0.773, 0.6078], ["O", 0.0456, 0.8023, 0.3071], ["Zr", 0.6667, 0.5834, 0.5486], ["Zr", 0.5366, 0.4958, 0.3291], ["N", 0.651, 0.5049, 0.8038], ["O", 0.5273, 0.2608, 0.5796], ["Zr", 0.4548, 0.3971, 0.7761], ["O", 0.3833, 0.52, 0.2875], ["Zr", 0.0173, 0.3309, 0.4241], ["O", 0.5395, 0.5826, 0.6092], ["Ti", 0.0941, 0.3191, 0.7255], ["Zr", 0.0911, 0.2614, 0.5672], ["Zr", 0.9396, 0.7741, 0.459], ["O", 0.6829, 0.9466, 0.3437], ["Zr", 0.3866, 0.7164, 0.757], ["N", 0.8057, 0.446, 0.7167], ["Zr", 0.8905, 0.6927, 0.6673], ["N", 0.8898, 0.3759, 0.364], ["O", 0.502, 0.3834, 0.689], ["O", 0.9017, 0.478, 0.8333], ["Zr", 0.7691, 0.3976, 0.43], ["O", 0.5777, 0.2419, 0.7833], ["Zr", 0.712, 0.3209, 0.3], ["Zr", 0.5657, 0.0028, 0.3002], ["N", 0.2765, 0.0301, 0.5582], ["O", 0.7858, 0.977, 0.6771], ["O", 0.1731, 0.3441, 0.4864], ["O", 0.0175, 0.585, 0.6407], ["Zr", 0.2258, 0.6385, 0.6292], ["O", 0.0974, 0.7652, 0.858], ["N", 0.1583, 0.0092, 0.7772], ["Zr", 0.3581, 0.6728, 0.337], ["N", 0.8188, 0.3332, 0.6123], ["O", 0.5552, 0.3576, 0.2704], ["O", 0.8576, 0.8102, 0.3809], ["Zr", 0.2017, 0.823, 0.5243], ["N", 0.174, 0.4274, 0.6217], ["O", 0.1006, 0.2025, 0.3739], ["O", 0.3275, 0.2736, 0.8345], ["Zr", 0.9231, 0.5094, 0.5543], ["N", 0.3885, 0.8737, 0.3628], ["O", 0.6835, 0.4643, 0.3669], ["Zr", 0.3622, 0.437, 0.6458], ["N", 0.4074, 0.9298, 0.7705], ["O", 0.4075, 0.6505, 0.5048], ["O", 0.2276, 0.7231, 0.7107], ["O", 0.0691, 0.3827, 0.2713], ["N", 0.2691, 0.0398, 0.3593], ["O", 0.029, 0.0528, 0.5912], ["O", 0.1369, 0.6192, 0.5451], ["O", 0.2743, 0.3506, 0.7223], ["O", 0.3495, 0.1704, 0.46], ["Ti", 0.1841, 0.0514, 0.617], ["Ti", 0.5762, 0.0939, 0.7535], ["Zr", 0.7915, 0.9482, 0.4098], ["N", 0.0542, 0.0268, 0.8805], ["O", 0.95, 0.9631, 0.4742], ["O", 0.6336, 0.2024, 0.4566], ["Zr", 0.2153, 0.9076, 0.7241], ["Zr", 0.3661, 0.4989, 0.4574], ["Ti", 0.7386, 0.4128, 0.7948], ["Zr", 0.4336, 0.0532, 0.4161], ["Ti", 0.3885, 0.2433, 0.536], ["O", 0.7456, 0.74, 0.4979], ["O", 0.2414, 0.2125, 0.2579], ["N", 0.8593, 0.1441, 0.429], ["Ti", 0.1578, 0.1493, 0.8146], ["Zr", 0.3818, 0.1781, 0.2905], ["N", 0.1895, 0.4907, 0.3739], ["O", 0.5923, 0.8125, 0.7461], ["N", 0.3605, 0.9854, 0.2614], ["N", 0.5948, 0.1291, 0.6735], ["N", 0.9052, 0.3662, 0.4877], ["O", 0.6082, 0.0665, 0.5577], ["O", 0.7638, 0.5298, 0.6096], ["O", 0.4829, 0.6079, 0.3896], ["O", 0.8598, 0.9178, 0.7831], ["O", 0.4774, 0.4358, 0.5043], ["N", 0.9323, 0.2303, 0.6842], ["Zr", 0.2068, 0.337, 0.306], ["Zr", 0.6464, 0.3431, 0.6575], ["Zr", 0.6419, 0.7654, 0.6644], ["O", 0.6492, 0.8719, 0.5886], ["N", 0.5578, 0.1627, 0.3458], ["O", 0.3969, 0.641, 0.6745], ["O", 0.9287, 0.6293, 0.4013], ["Ti", 0.8538, 0.0615, 0.7499], ["Zr", 0.8452, 0.9312, 0.5495], ["O", 0.7181, 0.659, 0.2894], ["Zr", 0.9808, 0.8463, 0.8232], ["Ti", 0.886, 0.6891, 0.3358], ["N", 0.7414, 0.6917, 0.7138], ["N", 0.2763, 0.2586, 0.5911], ["Zr", 0.4476, 0.0429, 0.6058], ["Ti", 0.2391, 0.8676, 0.3195], ["O", 0.8947, 0.5322, 0.2807], ["Zr", 0.5053, 0.8483, 0.5293], ["N", 0.3578, 0.8343, 0.5935], ["O", 0.7255, 0.0944, 0.7808], ["O", 0.8054, 0.7416, 0.8596], ["O", 0.192, 0.6766, 0.3018], ["Ti", 0.2362, 0.163, 0.3992], ["Zr", 0.0714, 0.6075, 0.7948], ["Ti", 0.9291, 0.4092, 0.6767], ["O", 0.7752, 0.5133, 0.4984], ["O", 0.0141, 0.7372, 0.7531], ["O", 0.6771, 0.9354, 0.4782], ["Zr", 0.6751, 0.7053, 0.7942], ["O", 0.079, 0.8742, 0.6545], ["O", 0.6978, 0.1694, 0.2555], ["O", 0.476, 0.7934, 0.2671], ["N", 0.8749, 0.1356, 0.5539], ["O", 0.323, 0.066, 0.6701], ["N", 0.0299, 0.1933, 0.7834], ["O", 0.0727, 0.4656, 0.7391], ["O", 0.1409, 0.8635, 0.4513], ["Ti", 0.7668, 0.1581, 0.4924], ["Zr", 0.7631, 0.119, 0.6273], ["Ti", 0.0493, 0.493, 0.3192], ["O", 0.2526, 0.6464, 0.8202], ["O", 0.9902, 0.7298, 0.5389], ["O", 0.3963, 0.9127, 0.4815], ["H", 0.7223, 0.7433, 0.28], ["H", 0.3324, 0.9536, 0.2203], ["H", 0.9224, 0.5754, 0.2436], ["H", 0.4974, 0.752, 0.2359], ["H", 0.1164, 0.0333, 0.9131], ["H", 0.1073, 0.747, 0.8974], ["H", 0.3871, 0.9365, 0.8129], ["H", 0.9783, 0.0379, 0.8971]]}, "definitions": "The barrier for holes is the channel's valence edge less the insulator's, and that for electrons is the insulator's conduction edge less the channel's. By our own rule, the glass's valence edge passes over one filled level for every 20 anions, which in oxides usually puts it 0.2 to 0.7 eV under the highest, and with nitrogen can put it further. Its conduction edge passes over up to as many empty levels that are spread over fewer than ten atoms.", "run_times": ["r²SCAN and HSE06 on the channel in our DFT code, 2 runs (3 to 12 atoms): 24 to 45 s each on 16 vCPUs (AMD EPYC, Intel Xeon).", "melt, quench and vibrations of the glass with PET-MAD, 6 runs (104 atoms): 1,508 to 2,267 s each on 4 vCPUs (AMD EPYC).", "r²SCAN relaxation of the glass in our DFT code, 6 runs (104 atoms): 190 to 417 s each on 16 vCPUs (AMD EPYC).", "levels of the glass in our DFT code, once with HSE06 and twice with dielectric-dependent PBE0, 6 runs (104 atoms): 248 to 750 s each on 16 vCPUs (AMD EPYC).", "melt and quench of the film with PET-MAD, 16 runs (132 atoms): 937 to 2,242 s each on 4 vCPUs (AMD EPYC, Intel Xeon).", "relaxation of the sheet on the film with PET-MAD and D3, 16 runs (168 atoms): 488 to 747 s each on 4 vCPUs (AMD EPYC).", "r²SCAN+rVV10 relaxation of the stack in our DFT code, 16 runs (168 atoms): 100 to 163 s each on 16 vCPUs (AMD EPYC)."]}